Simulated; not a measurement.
{"material": "amorphous Nb₀.₆Si₀.₄O₂.₃ on monolayer MoTe₂", "family": "amorphous insulators on monolayer channels", "design": {"channel": "MoTe2", "host": "Nb", "guest": "Si", "share": 0.4, "nitrogen": 0}, "what": "one cell of amorphous Nb₀.₆Si₀.₄O₂.₃", "formula": "Nb18O69Si12", "method": "Quenched from the melt with the learned potential PET-MAD, which also gave the vibrations, and relaxed with its cell in r²SCAN (our DFT code). The gap with vibrations is from one snapshot, so its difference from the gap at rest is noisy. A gap is at Γ. It passes over one filled level for every 20 anions, and up to as many empty ones that are spread over fewer than ten atoms. Our DFT code is version 0.2.0, and VASP is version 6.6.1, in our patched build r10. PET-MAD gives forces in two ways, as the gradient of its energy and by a quicker direct prediction, which needn't agree with it. This cell was quenched with the gradient, and the glasses in the method's own check against measurements with the direct forces. The optical permittivity is from r²SCAN in VASP.", "check_against_measurements": {"summary": "This method failed its check, against 20 barriers for holes by photoemission on MoS₂ and WS₂ of one or more layers. A change of insulator was 1.31 eV off (root mean square), where 0.5 was allowed and predicting no change gives 1.28. The values were 1.0 eV off, and the worst, one each of TiO₂ and ZnO, 2.5 eV. Three changes of channel on silica were 0.95 eV off, against 0.57. Six conduction edges by internal photoemission were from 0.4 eV too low to 1.4 eV too high. These figures are from before hydrogen was tethered to the anions in the melt. The channel's gap, which the barrier for electrons subtracts, is unchecked, as are the density, the permittivity and the bonds.", "properties": {}}, "caveats": ["By our own rule, a cell is partly crystallised if its cations' strongest Bragg peak is over half a perfect crystal's. Glassy ones have 0.15 to 0.4 of it, and some lie between.", "The hybrid's gaps of these glasses can miss those of real films by about 2 eV either way. Silica's is 9.9 eV against a measured 8.9 (Afanas'ev and Stesmans, 2000)."], "quench_ps": 13.8, "partly_crystallised": false, "density_g_cm3": 3.081, "optical_permittivity_zz": 3.091, "gap_ev": {"r2scan": 3.649, "hse06": 4.698, "dielectric_dependent_pbe0": 6.15, "dielectric_dependent_pbe0_with_vibrations": 5.774}, "cations": {"Nb": {"anions_around": 5.222, "median_bond_angstrom": 1.936}, "Si": {"anions_around": 4.0, "median_bond_angstrom": 1.622}}, "largest_force_left_ev_angstrom": 0.031, "structure_from_learned_potential": {"lattice_angstrom": [[11.867, 0.0, 0.0], [0.0, 11.867, 0.0], [0.0, 0.0, 11.867]], "sites_fractional": [["O", 0.3309, 0.5848, 0.6229], ["Nb", 0.3283, 0.6148, 0.7746], ["Nb", 0.1061, 0.7805, 0.6511], ["O", 0.1471, 0.4226, 0.493], ["O", 0.2382, 0.6502, 0.1526], ["O", 0.4607, 0.2085, 0.7349], ["O", 0.4624, 0.7216, 0.7625], ["Nb", 0.5157, 0.3569, 0.7441], ["O", 0.0547, 0.2445, 0.9839], ["O", 0.7127, 0.7981, 0.8], ["Si", 0.1168, 0.7141, 0.1668], ["O", 0.5585, 0.394, 0.248], ["O", 0.6657, 0.4778, 0.4175], ["O", 0.3551, 0.6589, 0.9465], ["O", 0.9332, 0.8984, 0.3422], ["Nb", 0.4023, 0.6164, 0.4676], ["O", 0.2687, 0.1517, 0.1303], ["O", 0.4614, 0.9778, 0.7306], ["Si", 0.7025, 0.9599, 0.5763], ["O", 0.4872, 0.5923, 0.3299], ["O", 0.4618, 0.7647, 0.1523], ["Nb", 0.942, 0.5914, 0.9646], ["O", 0.0619, 0.4742, 0.9593], ["O", 0.5586, 0.9587, 0.1276], ["Si", 0.55, 0.0132, 0.0021], ["O", 0.2094, 0.716, 0.7699], ["O", 0.8035, 0.7151, 0.4678], ["O", 0.6404, 0.3864, 0.0405], ["Si", 0.7497, 0.6675, 0.1504], ["O", 0.4464, 0.2828, 0.0962], ["Nb", 0.8633, 0.8522, 0.7789], ["O", 0.028, 0.8793, 0.7454], ["O", 0.4539, 0.5024, 0.0906], ["O", 0.8632, 0.3242, 0.0698], ["O", 0.2397, 0.8649, 0.6126], ["O", 0.6321, 0.0797, 0.5951], ["O", 0.4396, 0.0957, 0.9906], ["Nb", 0.5557, 0.8428, 0.7683], ["O", 0.8179, 0.5914, 0.0607], ["O", 0.2225, 0.2442, 0.3651], ["O", 0.2634, 0.3419, 0.6418], ["Si", 0.803, 0.0866, 0.9495], ["Nb", 0.1086, 0.5428, 0.3781], ["O", 0.0852, 0.3202, 0.7633], ["O", 0.0744, 0.6937, 0.2976], ["Si", 0.955, 0.2243, 0.0767], ["Nb", 0.3826, 0.6426, 0.0926], ["O", 0.2559, 0.6101, 0.4035], ["Si", 0.3591, 0.1988, 0.0349], ["O", 0.9652, 0.4583, 0.6512], ["O", 0.0352, 0.6694, 0.07], ["Nb", 0.304, 0.3191, 0.4932], ["O", 0.39, 0.4367, 0.4549], ["O", 0.8883, 0.1056, 0.0567], ["Si", 0.5963, 0.5118, 0.3061], ["O", 0.9211, 0.725, 0.6592], ["O", 0.397, 0.9932, 0.5174], ["O", 0.5427, 0.9071, 0.9167], ["O", 0.0668, 0.8064, 0.4947], ["O", 0.7531, 0.5373, 0.6117], ["Si", 0.637, 0.5059, 0.5474], ["Nb", 0.0892, 0.868, 0.3441], ["O", 0.8119, 0.9455, 0.6585], ["Si", 0.5275, 0.3883, 0.1162], ["O", 0.9548, 0.5514, 0.4369], ["Nb", 0.7641, 0.3527, 0.9415], ["O", 0.2436, 0.8886, 0.3921], ["Si", 0.3205, 0.8818, 0.5035], ["Nb", 0.1269, 0.4527, 0.655], ["O", 0.4027, 0.7734, 0.488], ["Nb", 0.1419, 0.351, 0.9003], ["Nb", 0.7906, 0.8213, 0.3631], ["Nb", 0.8996, 0.5905, 0.5786], ["O", 0.1127, 0.4605, 0.2591], ["O", 0.2841, 0.2725, 0.9448], ["O", 0.5821, 0.3936, 0.6066], ["O", 0.8465, 0.9735, 0.8851], ["Nb", 0.1608, 0.1645, 0.2486], ["O", 0.6432, 0.3449, 0.8274], ["O", 0.6737, 0.5784, 0.2182], ["Si", 0.5832, 0.8304, 0.1675], ["O", 0.0232, 0.2224, 0.1958], ["O", 0.6693, 0.0788, 0.9813], ["O", 0.1275, 0.8486, 0.1815], ["O", 0.6379, 0.8256, 0.2911], ["Nb", 0.4762, 0.089, 0.6206], ["O", 0.4105, 0.2074, 0.5207], ["O", 0.6683, 0.7581, 0.0856], ["O", 0.1123, 0.0354, 0.3091], ["O", 0.0992, 0.6117, 0.6131], ["O", 0.5436, 0.6021, 0.5531], ["O", 0.8468, 0.4684, 0.884], ["O", 0.6122, 0.8651, 0.6176], ["O", 0.738, 0.952, 0.4483], ["O", 0.8352, 0.7344, 0.2294], ["O", 0.2086, 0.4909, 0.7979], ["O", 0.8116, 0.2075, 0.8829], ["O", 0.9194, 0.7109, 0.8739], ["O", 0.4342, 0.4729, 0.8042]]}, "structure_after_r2scan": {"lattice_angstrom": [[11.64, 0.141, -0.019], [0.141, 11.701, 0.015], [-0.019, 0.015, 12.321]], "sites_fractional": [["O", 0.3286, 0.591, 0.621], ["Nb", 0.326, 0.6164, 0.7673], ["Nb", 0.103, 0.7816, 0.6435], ["O", 0.1477, 0.4262, 0.4918], ["O", 0.2327, 0.654, 0.148], ["O", 0.4576, 0.2089, 0.7334], ["O", 0.4601, 0.721, 0.7631], ["Nb", 0.5201, 0.3535, 0.7437], ["O", 0.0565, 0.2508, 0.9812], ["O", 0.712, 0.7995, 0.7956], ["Si", 0.1098, 0.7214, 0.1682], ["O", 0.5629, 0.3897, 0.2483], ["O", 0.6691, 0.4603, 0.4229], ["O", 0.35, 0.6565, 0.9404], ["O", 0.9269, 0.9044, 0.3436], ["Nb", 0.4071, 0.6139, 0.4686], ["O", 0.2712, 0.1533, 0.1296], ["O", 0.452, 0.9786, 0.7335], ["Si", 0.6982, 0.9584, 0.578], ["O", 0.497, 0.5882, 0.3398], ["O", 0.4537, 0.7672, 0.1496], ["Nb", 0.9428, 0.5975, 0.9674], ["O", 0.0685, 0.4841, 0.9603], ["O", 0.5616, 0.9559, 0.1207], ["Si", 0.5543, 0.0116, 0.0], ["O", 0.2008, 0.7178, 0.7649], ["O", 0.8035, 0.7151, 0.4652], ["O", 0.6404, 0.3945, 0.0446], ["Si", 0.7546, 0.6598, 0.1597], ["O", 0.4489, 0.284, 0.0992], ["Nb", 0.8645, 0.8534, 0.7747], ["O", 0.0278, 0.8856, 0.734], ["O", 0.4508, 0.507, 0.1001], ["O", 0.8616, 0.3235, 0.0706], ["O", 0.2404, 0.8602, 0.6066], ["O", 0.6299, 0.0832, 0.5972], ["O", 0.442, 0.0978, 0.99], ["Nb", 0.5521, 0.8447, 0.7691], ["O", 0.8224, 0.5875, 0.0677], ["O", 0.2273, 0.2479, 0.3594], ["O", 0.2532, 0.3316, 0.6366], ["Si", 0.8091, 0.0869, 0.9482], ["Nb", 0.1113, 0.5435, 0.3761], ["O", 0.0825, 0.321, 0.7683], ["O", 0.0734, 0.6969, 0.2955], ["Si", 0.9595, 0.2237, 0.0726], ["Nb", 0.3759, 0.6477, 0.0828], ["O", 0.2579, 0.6121, 0.4048], ["Si", 0.3613, 0.2015, 0.0374], ["O", 0.9638, 0.449, 0.6373], ["O", 0.0274, 0.6821, 0.0725], ["Nb", 0.2988, 0.3188, 0.4907], ["O", 0.3917, 0.4338, 0.4617], ["O", 0.8981, 0.1018, 0.0508], ["Si", 0.6052, 0.5021, 0.3128], ["O", 0.9146, 0.727, 0.66], ["O", 0.3962, 0.9921, 0.5203], ["O", 0.5448, 0.9083, 0.9136], ["O", 0.0623, 0.8062, 0.4915], ["O", 0.7587, 0.5357, 0.6065], ["Si", 0.6435, 0.4924, 0.5484], ["Nb", 0.0866, 0.8704, 0.3452], ["O", 0.8096, 0.9469, 0.6572], ["Si", 0.529, 0.3904, 0.1214], ["O", 0.9561, 0.5535, 0.4341], ["Nb", 0.7641, 0.3577, 0.9465], ["O", 0.2432, 0.8872, 0.3937], ["Si", 0.3213, 0.8802, 0.5018], ["Nb", 0.1242, 0.4464, 0.6541], ["O", 0.4097, 0.7724, 0.486], ["Nb", 0.1435, 0.3547, 0.8981], ["Nb", 0.7857, 0.8226, 0.3629], ["Nb", 0.9032, 0.5948, 0.5716], ["O", 0.1208, 0.4585, 0.2628], ["O", 0.288, 0.2774, 0.9476], ["O", 0.5972, 0.3806, 0.6133], ["O", 0.8502, 0.9758, 0.8786], ["Nb", 0.1656, 0.1665, 0.2473], ["O", 0.6379, 0.3432, 0.8392], ["O", 0.6892, 0.5677, 0.2326], ["Si", 0.5789, 0.8276, 0.168], ["O", 0.0276, 0.224, 0.1883], ["O", 0.6747, 0.0776, 0.9831], ["O", 0.1216, 0.8567, 0.1865], ["O", 0.6316, 0.8282, 0.289], ["Nb", 0.4718, 0.0869, 0.6233], ["O", 0.4062, 0.205, 0.5258], ["O", 0.6644, 0.7454, 0.0955], ["O", 0.1141, 0.0396, 0.31], ["O", 0.0905, 0.6106, 0.6108], ["O", 0.5449, 0.5892, 0.5563], ["O", 0.8466, 0.474, 0.8896], ["O", 0.6062, 0.8666, 0.6216], ["O", 0.7278, 0.948, 0.4529], ["O", 0.8364, 0.7343, 0.2344], ["O", 0.2042, 0.4917, 0.7907], ["O", 0.815, 0.2115, 0.8878], ["O", 0.921, 0.7157, 0.8737], ["O", 0.4312, 0.4723, 0.7937]]}, "run_times": ["r²SCAN and HSE06 on the channel in our DFT code, 2 runs (3 to 12 atoms): 17 to 235 s each on 16 vCPUs (AMD EPYC, Intel Xeon).", "melt and quench of the film with PET-MAD, 16 runs (154 atoms): 963 to 2,609 s each on 4 vCPUs (AMD EPYC, Intel Xeon).", "relaxation of the sheet on the film with PET-MAD and D3, 16 runs (190 atoms): 459 to 737 s each on 4 vCPUs (AMD EPYC).", "r²SCAN+rVV10 relaxation of the stack in our DFT code, 16 runs (190 atoms): 121 to 253 s each on 16 vCPUs (AMD EPYC, Intel Xeon).", "melt, quench and vibrations of the glass with PET-MAD, on its energy's gradient, 6 runs (99 atoms): 3,130 to 3,443 s each on 4 vCPUs (AMD EPYC).", "r²SCAN relaxation of the glass in our DFT code, 6 runs (99 atoms): 164 to 548 s each on 16 vCPUs (AMD EPYC, Intel Xeon).", "levels of the glass in our DFT code, once with HSE06 and twice with dielectric-dependent PBE0, 6 runs (99 atoms): 202 to 544 s each on 16 vCPUs (AMD EPYC, Intel Xeon)."]}